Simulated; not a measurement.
{"formula": "K2VS2F", "space_group": "P-3m1", "property": "refractive index and optical absorption", "method": {"name": "r²SCAN by independent particles, moved to HSE06's gap, without excitons, local fields, phonons or spin–orbit coupling", "program": "dft", "known_error": "We have no test on magnets, and in our tests on 54 other crystals with direct gaps over 1.2 eV, it missed the refractive index measured below the gap by 3% on average."}, "notes": ["HSE06 can hold up moments and open a false gap in a compound that is really a metal, as many with one d electron or a mixed valence are.", "The onsets share the error of HSE06's gap. In our tests on 44 magnetic insulators of 3d metals, HSE06 missed the measured gap, mostly an edge of absorption, by 0.7 eV on average, and was usually too wide.", "Coordinates of k are in the reciprocal axes of the conventional cell.", "The remaining notes are on the crystal's structure and ground state.", "r²SCAN can choose the wrong magnetic order, or give one to a crystal that really has none."], "caution": "Some of these results are doubtful; see the notes after them.", "structure": {"cell": {"a": 3.693, "c": 20.429}, "sites": [["K", "1a", 0, 0, 0], ["K", "1b", 0, 0, 0.5], ["K", "2d", "1/3", "2/3", 0.1534], ["V", "2d", "1/3", "2/3", 0.6733], ["S", "2c", 0, 0, 0.2637], ["S", "2d", "1/3", "2/3", 0.3896], ["F", "2d", "1/3", "2/3", 0.9234]], "relaxed_in": "r²SCAN", "starting_structure": "a calculated one, made by putting other elements into a structure from the Materials Project or the Crystallography Open Database and relaxing it with the learned potential PET-OMat"}, "values": {"refractive_index_at_long_wavelengths": 2.23, "electronic_permittivity": 4.99, "refractive_index_at_589_nm": 3.06, "refractive_index_at_589_nm_by_polarisation": {"across c": 3.46, "along c": 2.05}, "birefringence_at_long_wavelengths": 0.608, "birefringence_at_589_nm": 2.23, "abbe_number": null, "onset_of_direct_absorption_at_1_per_μm_eV": 2.16, "onset_above_band_gap_eV": 0.51, "onset_of_direct_absorption_at_10_per_μm_eV": 2.17, "direct_absorption_at_589_nm_per_μm": 0, "efficiency_of_an_ideal_solar_cell_0.5_μm_thick_by_direct_absorption_percent": 13.9}, "ground_state": {"method": "r²SCAN", "program": "dft", "energy_above_hull_meV_per_atom": 34, "magnetic_order": "ferromagnetic", "kind_of_order_is_decided_in_this_method": false}, "notes_on_the_results": {"notes": ["Every transition is moved up by 1.80 eV, which makes the least direct gap 2.16 eV, as in HSE06. The band gap in HSE06 is 1.66 eV, and without phonons nothing is absorbed between the two.", "The transition across r²SCAN's least direct gap, at a point near k = (0.1, 0.37, 0.33), is weak: its Kane energy 2|p|²/m is 0.15 eV, as a mean over polarisations (0.22 across c and 0.00 along c). That is summed over the 2 transitions within about 0.03 eV of the lowest. No transition at that point up to 3.0 eV higher has a mean Kane energy of 1 eV. But absorption is strong just above that gap, so the transition across the least direct gap doesn't describe the edge.", "Some polarisation reaches 1 per μm at 2.16 eV, and at 2.31 eV all of them do, a spread of 0.15 eV. By axis, it is first reached at 2.16 eV across c and 2.24 eV along c.", "Up to 9 eV, the mean ε₂, smoothed by 0.1 eV, has peaks of 5.7 at 2.3 eV and 5.6 at 6.4 eV.", "The mean index doesn't rise from 656 nm to 486, where it is 2.59 and 2.01, so it has no Abbe number.", "Sunlight (AM1.5G) offers 23.7 mA/cm² above the band gap of 1.66 eV, of which a film 500 nm thick on a mirror, with no reflection at its front, absorbs 11.2 by direct transitions. With only the radiative loss of a perfect absorber with that gap, a film's efficiency would be 13.9%. With so indirect a gap a real film also absorbs with a phonon's help, as silicon does, and could be far more efficient. That is as uncertain as the absorption near the edge.", "The shift exceeds the gap that it corrects, so the strength of the absorption near the edge is uncertain. Where that absorption is strong, the index is uncertain too, even at long wavelengths. In a magnet one shift for all transitions is crude, and those within an ion's own shell, which colour many such crystals, are missing. Its magnetic order, with its orbitals, has less symmetry than the given structure, and so adds to any difference between polarisations. Domains, or warmth, would average that part out.", "The order of its spins splits polarisations that the given structure makes alike, so the spread of the onsets is unsure, and the birefringence may owe something to that order.", "The remaining notes are on the crystal's structure and ground state.", "The magnetic order is undecided, since the lowest states are too close to rank with confidence.", "A distortion to a lower symmetry strains the crystal by up to 2.4% and shifts atoms by up to 0.02 Å, which is averaged out in the structure that is given.", "Without a U, the gap in r²SCAN of a compound with moments on an open d shell can be several times too narrow."]}, "run_times": {"this_property": ["HSE06 single point with band energies, 2 runs (12 atoms, 36 k-points, spin-polarised): 29 s (bands at 6 k-points) and 29 s (bands at 2 k-points) on 16 vCPUs (AMD EPYC).", "r²SCAN single point with independent-particle optics (12 atoms, 160 k-points, 40-point k-mesh for the optics, 109 bands, k·p interpolation between the k-points, spin-polarised): 60 s on 16 vCPUs (Intel Xeon).", "r²SCAN single point with independent-particle optics (12 atoms, 160 k-points, 1 k-point for the optics, 25 empty bands, spin-polarised): 44 s on 16 vCPUs (Intel Xeon).", "Together these used 43 vCPU-minutes."]}}